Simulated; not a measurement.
{"formula": "PaPd6Cu", "space_group": "P4/mmm", "property": "plasma frequency and Fermi velocity", "method": {"name": "r²SCAN", "program": "The DFT code and BoltzTraP2 26.3.1", "known_error": "In our tests on 28 metals, its plasma frequencies missed the measured ones by 13% in the median and were mostly too high, most of all in the magnets Fe and FeSn, at 1.7 and 2.6 times the measured."}, "notes": ["BoltzTraP2 interpolated the bands from 385 irreducible k-points. The sums over the Fermi surface are at 300 K, without spin–orbit coupling. The plasma frequency is Drude's, unscreened. All electrons are taken to have one mean free path λ, which isn't calculated. Correlations that make electrons heavier are left out.", "In reality an actinide's 5f bands are much changed by spin–orbit coupling and by correlation, which are left out, so these figures are only a rough guide wherever those bands reach the Fermi level.", "The remaining notes are on the crystal's structure and ground state.", "Few compounds of Pa have been made, so a missing competing phase is likelier than usual.", "DFT can miss strong correlation in the 5f bands of protactinium, so the real states at the Fermi level may be quite different."], "values": {"plasma_frequency_eV": 3.47, "rms_fermi_velocity_1e5_m_per_s": 5.16, "resistivity_times_mean_free_path_1e-16_ohm_m2": 23.2, "lowest_plasma_frequency_eV": 3.27, "highest_plasma_frequency_eV": 3.57, "resistivity_times_mean_free_path_along_best_axis_1e-16_ohm_m2": 22.0, "resistivity_times_mean_free_path_along_worst_axis_1e-16_ohm_m2": 25.9}, "structure": {"cell": {"a": 5.638, "c": 3.979}, "sites": [["Pa", "1a", 0, 0, 0], ["Pd", "2f", 0, 0.5, 0], ["Pd", "4k", 0.255, 0.255, 0.5], ["Cu", "1c", 0.5, 0.5, 0]], "relaxed_in": "r²SCAN", "starting_structure": "a calculated one from the Alexandria database"}, "ground_state": {"method": "r²SCAN", "program": "dft", "energy_above_hull_meV_per_atom": 0, "magnetic_order": "none"}, "notes_on_the_results": {"notes": ["The plasma frequency is 3.57 eV in the ab plane and 3.27 along c, with a root mean square of 3.47. On their own k-mesh, these sums have 0.27 states per eV and atom at the Fermi level.", "The resistivity times λ is 22.0 × 10⁻¹⁶ Ω m² in the ab plane and 25.9 along c, with a harmonic mean of 23.2."]}, "run_times": {"this_property": ["r²SCAN single point with band energies, 2 runs (8 atoms, 350 k-points): 21 s (bands at 69 k-points) and 32 s (bands at 165 k-points) on 4 vCPUs (Intel Xeon).", "r²SCAN single point with band energies, 3 runs (8 atoms, 350 k-points): from 14 s (bands at 385 k-points) to 22 s (bands at 320 k-points) on 16 vCPUs (Intel Xeon), summing to 55 s.", "BoltzTraP2, band interpolation and Boltzmann transport, 3 runs (8 atoms, 6 bands): from 4 s (69 irreducible k-points) to 6 s (385 irreducible k-points) on 4 vCPUs (AMD EPYC), summing to 16 s.", "Together these used 19 vCPU-minutes."]}}